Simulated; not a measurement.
{"material": "Pa-3 PdAs₂(110) on P6₃/mcm Ti₅Si₃(10-10)", "family": "joints between two conductors", "design": {"substrate": "Ti5Si3", "film": "PdAs2", "fit": 1}, "method": "One abrupt interface between two stoichiometric slabs in vacuum, at 0 K, with the film strained to the substrate. Indices are on the axes of each space group's standard setting. Each crystal was relaxed beforehand in r²SCAN+rVV10 in VASP. The learned potential PET-MAD ranked its faces and endings, and with D3 chose the arrangement, and but for magnetic metals and some other magnets set the film's thinning and inner displacements and each slab's far face, which DFT holds as they are. r²SCAN+rVV10 in our DFT code (PAW, 480 eV, dipole correction) relaxed up to 6 Å on each side of the interface, and the same atoms of each slab alone, for up to three pairs of endings. The values are those of the pair with the highest work of separation less the cost of its two cuts, which is the potential's less what the bare slabs gain in DFT.", "check_against_measurements": {"summary": "The works were compared with published values for 30 pairs. The 6 pairs of solid elements, whose values rest on estimated surface energies, were 0.27 J/m² off (root mean square), but the 24 of a metal on a carbide, nitride or boride, mostly measured as liquid drops and then raised by 28% (the median by which the solid metals' calculated surface energies exceed their liquids' measured surface tensions), were 1.3 J/m² too high on average, and their differences hardly beat predicting none (1.15 against 1.26 J/m²). The work functions of 41 faces, nearly all of elements, were 0.31 eV off, and 0.11 eV too low on average. Works between other compounds, and the distance, are unchecked. About a fifth of the library was added after this comparison: most of its magnets, ordered alloys and semimetals, every crystal of over 24 atoms, and those with Pr, Nd or a noble gas.", "properties": {"work of separation": {"bar": "missed, with an error in a change of 1.18 J/m², against a bar of 0.45 and 1.44 for predicting no change", "least_change_taken_as_resolved": "1.45 J/m²"}, "contact potential": {"bar": "missed, with an error in a change of 0.41 eV, against a bar of 0.30 and 0.82 for predicting no change", "least_change_taken_as_resolved": "0.45 eV"}}}, "warnings": ["Nothing tests how far the two crystals would react in time, or whether this interface could be grown. Other faces, endings or oxygen contents can give very different values."], "substrate": {"formula": "Ti5Si3", "space_group": "P6_3/mcm", "lattice_lengths_A": [7.44, 7.44, 5.104], "face": "(10-10)", "cells_in_the_ending": 1, "outer_planes_before_relaxing": "Ti₂, Ti₂ at 0.5 Å, Si₂ at 0.9 Å, Si₂ at 2.3 Å", "on_the_relaxed_bare_face": "each element's outermost atom lies at a depth of 0.0 Å for Ti and 0.5 Å for Si", "bare_work_function_eV": 3.64}, "film": {"formula": "PdAs2", "space_group": "Pa-3", "lattice_lengths_A": [6.01, 6.01, 6.01], "face": "(110)", "cells_in_the_ending": 1, "outer_planes_before_relaxing": "As, Pd₂As₂ at 1.0 Å, As₂ at 2.1 Å (the cut goes through a plane of As₂, and leaves it partly filled, with As)", "on_the_relaxed_bare_face": "each element's outermost atom lies at a depth of 0.0 Å for As and 1.1 Å for Pd", "note": "The lattice lengths are the unstrained crystal's, and the bare levels the strained film's.", "bare_work_function_eV": 4.84}, "fit": "3 cells of PdAs₂(110) on 4 of Ti₅Si₃(10-10), with [1-11] along [0001], in 151.9 Å² and 236 atoms; the film is strained by +1.1% and −1.9% in the plane and +0.5% along its normal", "values": {"work_of_separation_J_per_m2": 3.26, "shortest_distance_across_A": 2.32, "contact_potential_eV": 1.2}, "standard_errors": {}, "definitions": {"work_of_separation_J_per_m2": "The energy to part the interface into two relaxed slabs, with the film still strained.", "shortest_distance_across_A": "The shortest distance between an atom of the substrate and one of the film.", "contact_potential_eV": "The film's work function less the substrate's, on the bare faces that join."}, "search": ["the learned potential PET-MAD, with D3's dispersion, relaxed 30 placings of 3 pairs of endings, and has a work of separation of 3.41 J/m² for this one", "Ti₅Si₃ ends, before relaxing and in one cell of its face, in Ti₂, Ti₂ at 0.5 Å, Si₂ at 0.9 Å, Si₂ at 2.3 Å", "PdAs₂ ends, before relaxing and in one cell of its face, in As, Pd₂As₂ at 1.0 Å, As₂ at 2.1 Å (the cut goes through a plane of As₂, and leaves it partly filled, with As)"], "other_endings": ["in the same DFT with Ti₅Si₃ ending in Ti₂Si₂, Ti₂ at 1.6 Å, Ti₂ at 2.1 Å, Si₂ at 2.5 Å, which ranks 0.52 J/m² behind: contact potential +0.87 eV and work of separation 2.74 J/m², with a bare work function of 3.97 eV for Ti₅Si₃ and As–Si nearest across (its joined cell's furthest atom, of As, moved 1.64 Å; less sure, for a rearranged joined cell)", "in the same DFT with Ti₅Si₃ ending in Si₂, Ti₂ at 0.4 Å, Ti₂ at 0.9 Å, Ti₂Si₂ at 2.5 Å, which ranks 0.68 J/m² behind: contact potential +0.17 eV and work of separation 2.56 J/m², with a bare work function of 4.67 eV for Ti₅Si₃ and As–Si nearest across (its joined cell's furthest atom, of As, moved 0.53 Å)"], "bonding": "shortest distance across 2.32 Å (As–Si, the film's atom first); contacts within 1.17 times their covalent radii and 0.7 Å of both atoms' shortest: As–Si 1.3 per nm² at 2.32–2.41 Å, As–Ti 17.1 per nm² at 2.35–3.22 Å, Pd–Ti 9.2 per nm² at 2.48–3.28 Å, Pd–Si 2.6 per nm² at 2.51–2.62 Å", "structure": {"cell_A": [[10.207, 0.0, 0.0], [0.0, 14.88, 0.0], [0.0, 0.0, 38.4]], "symbols": "Ti Ti Si Si Ti Ti Ti Ti Si Si Si Si Ti Ti Ti Ti Ti Ti Si Si Ti Ti Ti Ti Si Si Si Si Ti Ti Ti Ti Ti Ti Si Si Ti Ti Ti Ti Si Si Si Si Ti Ti Ti Ti Ti Ti Si Si Ti Ti Ti Ti Si Si Si Si Ti Ti Ti Ti Ti Ti Si Si Ti Ti Ti Ti Si Si Si Si Ti Ti Ti Ti Ti Ti Si Si Ti Ti Ti Ti Si Si Si Si Ti Ti Ti Ti Ti Ti Si Si Ti Ti Ti Ti Si Si Si Si Ti Ti Ti Ti Ti Ti Si Si Ti Ti Ti Ti Si Si Si Si Ti Ti Ti Ti As Pd Pd As As As As Pd Pd As As As As Pd Pd As As As As Pd Pd As As As As Pd Pd As As As As Pd Pd As As As As Pd Pd As As As As Pd Pd As As As As Pd Pd As As As As Pd Pd As As As As Pd Pd As As As As Pd Pd As As As As Pd Pd As As As As Pd Pd As As As As Pd Pd As As As As Pd Pd As As As As Pd Pd As As As As Pd Pd As As As", "substrate_atoms": 128, "positions_from_the_learned_potential_A": [[3.82, 1.92, 6.96], [1.28, 5.53, 6.96], [3.84, 4.53, 6.85], [1.26, 2.92, 6.85], [3.83, 6.5, 8.44], [1.27, 0.94, 8.44], [10.21, 3.72, 9.0], [2.55, 3.72, 9.0], [1.28, 5.99, 9.39], [3.83, 1.45, 9.39], [3.83, 5.18, 10.76], [1.28, 2.25, 10.76], [10.21, 7.44, 11.15], [2.55, 7.44, 11.15], [1.28, 4.65, 11.67], [3.83, 2.79, 11.67], [3.83, 5.57, 13.29], [1.29, 1.83, 13.26], [3.87, 0.79, 13.29], [1.28, 6.65, 13.26], [3.83, 2.81, 14.87], [1.26, 4.56, 14.69], [10.2, 14.84, 15.39], [2.53, 0.06, 15.38], [1.27, 2.28, 15.74], [3.75, 5.16, 15.81], [3.77, 1.47, 17.15], [1.31, 5.92, 16.79], [0.0, 3.73, 17.44], [2.5, 3.71, 17.71], [1.16, 1.01, 17.95], [3.77, 6.47, 18.06], [3.82, 9.36, 6.96], [1.28, 12.97, 6.96], [3.84, 11.97, 6.85], [1.26, 10.36, 6.85], [3.83, 13.94, 8.44], [1.27, 8.38, 8.44], [10.21, 11.16, 9.0], [2.55, 11.16, 9.0], [1.28, 13.43, 9.39], [3.83, 8.89, 9.39], [3.83, 12.62, 10.76], [1.28, 9.69, 10.76], [10.21, 0.0, 11.15], [2.55, 0.0, 11.15], [1.28, 12.09, 11.67], [3.83, 10.23, 11.67], [3.82, 13.01, 13.27], [1.3, 9.3, 13.29], [3.88, 8.22, 13.28], [1.27, 14.07, 13.26], [3.79, 10.24, 14.79], [1.17, 12.06, 14.81], [10.2, 7.49, 15.38], [2.58, 7.48, 15.38], [1.34, 9.71, 15.84], [3.49, 12.67, 15.78], [3.76, 8.92, 17.2], [1.36, 13.4, 17.13], [10.19, 11.13, 17.47], [2.62, 11.17, 17.82], [1.21, 8.33, 18.09], [3.83, 13.9, 18.08], [8.92, 1.92, 6.96], [6.38, 5.53, 6.96], [8.94, 4.53, 6.85], [6.37, 2.92, 6.85], [8.93, 6.5, 8.44], [6.38, 0.94, 8.44], [5.1, 3.72, 9.0], [7.66, 3.72, 9.0], [6.38, 5.99, 9.39], [8.93, 1.45, 9.39], [8.93, 5.18, 10.76], [6.38, 2.25, 10.76], [5.1, 7.44, 11.15], [7.66, 7.44, 11.15], [6.38, 4.65, 11.67], [8.93, 2.79, 11.67], [8.9, 5.6, 13.26], [6.38, 1.89, 13.29], [8.92, 0.8, 13.26], [6.35, 6.63, 13.3], [8.91, 2.85, 14.75], [6.35, 4.68, 14.94], [5.09, 14.78, 15.51], [7.64, 14.87, 15.4], [6.38, 2.28, 15.8], [8.91, 5.16, 15.75], [8.95, 1.52, 16.92], [6.46, 6.03, 17.34], [5.06, 3.74, 17.59], [7.66, 3.7, 17.74], [6.26, 1.03, 18.03], [9.11, 6.43, 17.93], [8.92, 9.36, 6.96], [6.38, 12.97, 6.96], [8.94, 11.97, 6.85], [6.37, 10.36, 6.85], [8.93, 13.94, 8.44], [6.38, 8.38, 8.44], [5.1, 11.16, 9.0], [7.66, 11.16, 9.0], [6.38, 13.43, 9.39], [8.93, 8.89, 9.39], [8.93, 12.62, 10.76], [6.38, 9.69, 10.76], [5.1, 0.0, 11.15], [7.66, 0.0, 11.15], [6.38, 12.09, 11.67], [8.93, 10.23, 11.67], [8.91, 13.03, 13.28], [6.39, 9.29, 13.27], [8.93, 8.24, 13.26], [6.35, 14.11, 13.27], [8.99, 10.24, 14.82], [6.44, 12.07, 14.75], [5.12, 7.44, 15.52], [7.66, 7.41, 15.43], [6.54, 9.66, 15.77], [8.88, 12.59, 15.79], [8.89, 8.92, 17.12], [6.48, 13.47, 17.33], [5.13, 11.33, 16.92], [7.61, 11.16, 17.73], [6.36, 8.52, 18.17], [9.13, 13.85, 18.04], [2.41, 1.54, 31.55], [7.11, 2.65, 30.5], [0.64, 0.15, 30.52], [7.59, 5.09, 30.51], [6.63, 0.3, 30.76], [9.36, 13.17, 29.78], [9.36, 1.97, 29.7], [3.77, 1.45, 28.39], [7.16, 13.85, 28.63], [5.83, 2.75, 28.48], [1.72, 0.09, 28.38], [8.49, 0.89, 27.66], [8.51, 4.57, 27.36], [0.33, 0.22, 26.35], [7.19, 2.68, 26.38], [0.82, 2.71, 26.41], [10.02, 12.64, 26.34], [5.88, 0.78, 25.37], [5.88, 4.5, 25.21], [7.15, 13.85, 24.21], [3.76, 1.45, 24.21], [9.25, 0.31, 24.23], [8.45, 2.59, 24.23], [5.02, 3.37, 23.26], [1.69, 2.13, 23.06], [7.12, 2.72, 22.13], [0.4, 0.19, 22.16], [7.65, 5.18, 22.05], [6.63, 0.21, 22.04], [9.27, 13.25, 20.99], [9.33, 2.1, 21.19], [3.71, 1.54, 19.63], [7.08, 13.83, 19.86], [5.91, 2.84, 19.91], [1.74, 14.83, 20.05], [8.49, 1.09, 19.23], [5.81, 6.5, 31.55], [0.3, 7.61, 30.5], [4.04, 5.11, 30.52], [0.79, 10.05, 30.51], [10.03, 5.26, 30.76], [2.55, 3.25, 29.78], [2.56, 6.93, 29.7], [7.17, 6.41, 28.39], [0.36, 3.93, 28.63], [9.23, 7.71, 28.48], [5.12, 5.05, 28.38], [1.69, 5.85, 27.66], [1.7, 9.53, 27.36], [3.74, 5.18, 26.35], [0.39, 7.64, 26.38], [4.22, 7.67, 26.41], [3.22, 2.72, 26.34], [9.28, 5.74, 25.37], [9.28, 9.46, 25.21], [0.36, 3.93, 24.23], [7.15, 6.42, 24.21], [2.45, 5.28, 24.21], [1.66, 7.56, 24.22], [8.45, 8.33, 23.25], [5.06, 7.09, 23.0], [0.34, 7.67, 22.1], [3.75, 5.16, 22.08], [0.85, 10.13, 22.07], [10.04, 5.19, 22.13], [2.49, 3.24, 21.02], [2.49, 7.06, 20.91], [7.18, 6.34, 19.86], [0.33, 3.84, 20.04], [9.28, 7.86, 19.97], [5.01, 5.13, 19.9], [1.38, 5.77, 19.09], [9.21, 11.46, 31.55], [3.71, 12.57, 30.5], [7.44, 10.07, 30.52], [4.19, 0.13, 30.51], [3.23, 10.22, 30.76], [5.95, 8.21, 29.78], [5.96, 11.89, 29.7], [0.37, 11.37, 28.39], [3.76, 8.89, 28.63], [2.43, 12.67, 28.48], [8.52, 10.01, 28.38], [5.09, 10.81, 27.66], [5.11, 14.49, 27.36], [7.14, 10.14, 26.35], [3.79, 12.6, 26.38], [7.62, 12.63, 26.41], [6.62, 7.68, 26.34], [2.48, 10.7, 25.37], [2.48, 14.42, 25.21], [3.77, 8.88, 24.21], [0.35, 11.37, 24.22], [5.85, 10.23, 24.24], [5.06, 12.51, 24.24], [1.66, 13.25, 23.28], [8.47, 12.07, 23.03], [3.76, 12.57, 22.14], [7.18, 10.16, 22.13], [4.23, 0.22, 21.96], [3.26, 10.08, 22.05], [5.92, 8.24, 20.97], [5.9, 12.01, 21.05], [0.33, 11.42, 19.95], [3.76, 8.83, 19.81], [2.52, 12.56, 20.0], [8.38, 10.08, 19.91], [5.07, 10.76, 19.2]], "relaxed_positions_A": [[3.82, 1.92, 6.96], [1.28, 5.53, 6.96], [3.84, 4.53, 6.85], [1.26, 2.92, 6.85], [3.83, 6.5, 8.44], [1.27, 0.94, 8.44], [10.21, 3.72, 9.0], [2.55, 3.72, 9.0], [1.28, 5.99, 9.39], [3.83, 1.45, 9.39], [3.83, 5.18, 10.76], [1.28, 2.25, 10.76], [10.21, 7.44, 11.15], [2.55, 7.44, 11.15], [1.28, 4.65, 11.67], [3.83, 2.79, 11.67], [3.82, 5.56, 13.31], [1.3, 1.85, 13.28], [3.88, 0.8, 13.3], [1.28, 6.66, 13.27], [3.88, 2.8, 14.91], [1.26, 4.57, 14.71], [10.21, 14.86, 15.44], [2.54, 0.06, 15.42], [1.31, 2.29, 15.8], [3.72, 5.16, 15.86], [3.74, 1.48, 17.22], [1.34, 5.92, 16.83], [0.0, 3.74, 17.5], [2.5, 3.72, 17.81], [1.14, 1.03, 18.01], [3.75, 6.48, 18.09], [3.82, 9.36, 6.96], [1.28, 12.97, 6.96], [3.84, 11.97, 6.85], [1.26, 10.36, 6.85], [3.83, 13.94, 8.44], [1.27, 8.38, 8.44], [10.21, 11.16, 9.0], [2.55, 11.16, 9.0], [1.28, 13.43, 9.39], [3.83, 8.89, 9.39], [3.83, 12.62, 10.76], [1.28, 9.69, 10.76], [10.21, 0.0, 11.15], [2.55, 0.0, 11.15], [1.28, 12.09, 11.67], [3.83, 10.23, 11.67], [3.8, 13.02, 13.28], [1.3, 9.32, 13.3], [3.88, 8.22, 13.3], [1.26, 14.08, 13.28], [3.83, 10.24, 14.85], [1.19, 12.08, 14.85], [10.21, 7.48, 15.41], [2.59, 7.48, 15.41], [1.35, 9.73, 15.86], [3.54, 12.67, 15.8], [3.75, 8.92, 17.26], [1.39, 13.41, 17.18], [10.22, 11.14, 17.57], [2.63, 11.17, 17.85], [1.21, 8.34, 18.1], [3.86, 13.92, 18.12], [8.92, 1.92, 6.96], [6.38, 5.53, 6.96], [8.94, 4.53, 6.85], [6.37, 2.92, 6.85], [8.93, 6.5, 8.44], [6.38, 0.94, 8.44], [5.1, 3.72, 9.0], [7.66, 3.72, 9.0], [6.38, 5.99, 9.39], [8.93, 1.45, 9.39], [8.93, 5.18, 10.76], [6.38, 2.25, 10.76], [5.1, 7.44, 11.15], [7.66, 7.44, 11.15], [6.38, 4.65, 11.67], [8.93, 2.79, 11.67], [8.9, 5.58, 13.28], [6.39, 1.89, 13.31], [8.94, 0.79, 13.28], [6.34, 6.64, 13.31], [8.95, 2.85, 14.77], [6.34, 4.68, 14.96], [5.09, 14.81, 15.54], [7.64, 14.86, 15.44], [6.45, 2.3, 15.83], [8.91, 5.16, 15.79], [8.91, 1.54, 16.99], [6.49, 6.02, 17.34], [5.1, 3.74, 17.63], [7.67, 3.72, 17.84], [6.29, 1.01, 18.03], [9.14, 6.45, 17.97], [8.92, 9.36, 6.96], [6.38, 12.97, 6.96], [8.94, 11.97, 6.85], [6.37, 10.36, 6.85], [8.93, 13.94, 8.44], [6.38, 8.38, 8.44], [5.1, 11.16, 9.0], [7.66, 11.16, 9.0], [6.38, 13.43, 9.39], [8.93, 8.89, 9.39], [8.93, 12.62, 10.76], [6.38, 9.69, 10.76], [5.1, 0.0, 11.15], [7.66, 0.0, 11.15], [6.38, 12.09, 11.67], [8.93, 10.23, 11.67], [8.91, 13.02, 13.28], [6.41, 9.29, 13.27], [8.95, 8.23, 13.27], [6.34, 14.11, 13.3], [9.01, 10.24, 14.82], [6.43, 12.09, 14.81], [5.12, 7.46, 15.57], [7.67, 7.41, 15.44], [6.56, 9.68, 15.77], [8.9, 12.57, 15.8], [8.89, 8.93, 17.13], [6.45, 13.44, 17.38], [5.14, 11.28, 17.0], [7.62, 11.16, 17.73], [6.43, 8.54, 18.16], [9.09, 13.88, 17.98], [2.38, 1.53, 31.6], [7.08, 2.64, 30.55], [0.61, 0.15, 30.57], [7.56, 5.08, 30.57], [6.6, 0.3, 30.82], [9.33, 13.17, 29.84], [9.34, 1.97, 29.75], [3.74, 1.45, 28.44], [7.14, 13.84, 28.68], [5.8, 2.75, 28.53], [1.69, 0.09, 28.43], [8.47, 0.89, 27.71], [8.48, 4.57, 27.41], [0.31, 0.21, 26.4], [7.17, 2.67, 26.43], [0.79, 2.7, 26.46], [10.0, 12.64, 26.39], [5.85, 0.77, 25.43], [5.85, 4.49, 25.26], [7.13, 13.85, 24.27], [3.73, 1.45, 24.26], [9.22, 0.31, 24.3], [8.43, 2.59, 24.29], [5.0, 3.35, 23.31], [1.67, 2.14, 23.12], [7.1, 2.72, 22.18], [0.39, 0.19, 22.24], [7.61, 5.17, 22.07], [6.61, 0.19, 22.1], [9.26, 13.25, 21.09], [9.29, 2.1, 21.21], [3.78, 1.49, 19.72], [7.08, 13.8, 19.9], [5.94, 2.81, 19.95], [1.76, 14.85, 20.13], [8.46, 1.01, 19.3], [5.78, 6.49, 31.6], [0.28, 7.6, 30.55], [4.01, 5.11, 30.57], [0.76, 10.04, 30.57], [10.01, 5.26, 30.82], [2.52, 3.25, 29.84], [2.53, 6.93, 29.75], [7.14, 6.41, 28.44], [0.33, 3.92, 28.68], [9.21, 7.71, 28.53], [5.09, 5.05, 28.43], [1.66, 5.85, 27.71], [1.68, 9.53, 27.41], [3.71, 5.17, 26.4], [0.36, 7.63, 26.43], [4.19, 7.66, 26.46], [3.19, 2.72, 26.39], [9.25, 5.73, 25.43], [9.25, 9.45, 25.26], [0.33, 3.93, 24.29], [7.12, 6.41, 24.25], [2.42, 5.28, 24.29], [1.62, 7.55, 24.27], [8.39, 8.32, 23.31], [5.03, 7.09, 23.07], [0.29, 7.67, 22.17], [3.72, 5.15, 22.17], [0.82, 10.1, 22.16], [10.01, 5.17, 22.17], [2.51, 3.22, 21.08], [2.44, 7.03, 20.98], [7.08, 6.33, 19.86], [0.33, 3.81, 20.06], [9.22, 7.86, 20.03], [4.9, 5.1, 19.97], [1.35, 5.78, 19.15], [9.19, 11.45, 31.6], [3.68, 12.56, 30.55], [7.41, 10.07, 30.57], [4.16, 0.12, 30.57], [3.2, 10.22, 30.82], [5.93, 8.21, 29.84], [5.93, 11.89, 29.75], [0.34, 11.37, 28.44], [3.73, 8.88, 28.68], [2.4, 12.67, 28.53], [8.49, 10.01, 28.43], [5.06, 10.81, 27.71], [5.08, 14.49, 27.41], [7.11, 10.13, 26.4], [3.76, 12.59, 26.43], [7.6, 12.62, 26.46], [6.59, 7.68, 26.39], [2.45, 10.69, 25.43], [2.45, 14.41, 25.26], [3.74, 8.88, 24.28], [0.32, 11.36, 24.29], [5.82, 10.23, 24.3], [5.03, 12.5, 24.3], [1.62, 13.23, 23.34], [8.44, 12.07, 23.1], [3.72, 12.56, 22.2], [7.14, 10.15, 22.18], [4.2, 0.19, 22.03], [3.22, 10.06, 22.13], [5.89, 8.23, 21.03], [5.87, 12.02, 21.1], [0.3, 11.4, 20.03], [3.7, 8.81, 19.87], [2.49, 12.52, 20.06], [8.35, 10.11, 19.98], [4.99, 10.74, 19.28]], "largest_force_eV_per_A": 0.028}, "run_times": ["structure search with the learned potential PET-MAD and D3 (236 atoms): 501 s on 16 vCPUs (AMD EPYC).", "r²SCAN+rVV10 relaxation of a slab in our DFT code, 7 runs (108 to 236 atoms): 192 to 2,090 s each on 16 vCPUs (AMD EPYC, Intel Xeon).", "r²SCAN+rVV10 single point of a slab in our DFT code, 3 runs (236 atoms): 242 to 351 s each on 60 vCPUs (Intel Xeon).", "r²SCAN+rVV10 single point of a slab in our DFT code, 4 runs (108 to 128 atoms): 149 to 649 s each on 16 vCPUs (Intel Xeon)."]}